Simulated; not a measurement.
{"formula": "Ca3SeS2", "space_group": "P-3m1", "property": "Seebeck coefficient against doping and temperature", "of": {"carriers": "holes"}, "method": {"name": "Boltzmann equation at a constant relaxation time, on HSE06's bands with spin–orbit coupling, as our own script fitted them to its levels and r²SCAN's", "program": "The DFT code and BoltzTraP2 26.3.1", "known_error": "In our only tests with gaps over 1 eV in r²SCAN, on three oxides and TiCoSb, whose gaps reach 2.2 eV, it fell short of all 14 measured coefficients, typically by a third. Our checks add no k-points between the lines that a note describes, so a value can occasionally be off by several times what they show, above all where many bands cross near an edge, as in a supercell."}, "notes": ["Each mass is that of one parabolic band with as many holes and the same conductivity or Seebeck coefficient.", "The values without an axis are for grains of all orientations side by side.", "While one sign of carrier conducts, the coefficient depends on how the relaxation time changes with energy, and not on its length. The second set of values has scattering in proportion to the density of states, which in doped crystals missed measurements by more, nearly always falling short, and sometimes had the wrong sign.", "Doping only moves the Fermi level in the static crystal's bands, which is crude at 10²¹ per cm³. Phonon drag and polarons are left out, and whether the crystal can be so doped or so heated isn't calculated.", "The remaining notes are on the crystal's structure and ground state.", "The gap in r²SCAN is typically 20 to 30% too narrow, by our tests."], "structure": {"cell": {"a": 4.083, "c": 10.008}, "sites": [["Ca", "1a", 0, 0, 0], ["Ca", "2d", "1/3", "2/3", 0.3255], ["Se", "1b", 0, 0, 0.5], ["S", "2d", "1/3", "2/3", 0.8372]], "relaxed_in": "r²SCAN", "starting_structure": "a calculated one from the Open Quantum Materials Database"}, "values": {"net_doping_per_cm3": [1e+18, 1e+19, 1e+20, 1e+21], "seebeck_coefficient_microvolt_per_K": {"300 K": [447, 256, 113, 37], "600 K": [573, 377, 200, 77], "900 K": [647, 449, 261, 112]}, "seebeck_coefficient_with_scattering_by_density_of_states_microvolt_per_K": {"300 K": [376, 185, 43, 13], "600 K": [482, 286, 114, 31], "900 K": [552, 355, 171, 52]}, "seebeck_coefficient_by_axis_microvolt_per_K": {"a": {"300 K": [447, 256, 116, 39], "600 K": [576, 381, 205, 79], "900 K": [651, 454, 266, 115]}, "c": {"300 K": [446, 255, 101, 20], "600 K": [552, 355, 174, 51], "900 K": [615, 418, 228, 88]}}, "conductivity_over_relaxation_time_1e18_per_ohm_m_s": {"300 K": [0.038, 0.36, 3.0, 20], "600 K": [0.029, 0.29, 2.6, 19], "900 K": [0.024, 0.24, 2.3, 18]}, "conductivity_over_relaxation_time_by_axis_1e18_per_ohm_m_s": {"a": {"300 K": [0.048, 0.46, 3.7, 27], "600 K": [0.037, 0.37, 3.4, 26], "900 K": [0.032, 0.32, 3.0, 25]}, "c": {"300 K": [0.018, 0.17, 1.4, 5.6], "600 K": [0.013, 0.13, 1.1, 5.4], "900 K": [0.0095, 0.094, 0.86, 5.1]}}, "fermi_level_below_the_valence_band_top_eV": {"300 K": [-0.07, 0.0, 0.09, 0.3], "600 K": [-0.21, -0.09, 0.05, 0.28], "900 K": [-0.38, -0.2, -0.01, 0.26]}, "conductivity_mass_in_electron_masses": {"300 K": [0.75, 0.77, 0.95, 1.4], "600 K": [0.97, 0.98, 1.1, 1.5], "900 K": [1.2, 1.2, 1.2, 1.5]}, "seebeck_mass_in_electron_masses": {"300 K": [0.7, 0.71, 0.9, 1.3], "600 K": [0.92, 0.94, 1.0, 1.3], "900 K": [1.1, 1.1, 1.2, 1.4]}, "highest_power_factor_over_relaxation_time_1e10_W_per_m_K2_s": {"300 K": 4.3, "600 K": 13, "900 K": 23}, "doping_at_that_power_factor_per_cm3": {"300 K": 3e+20, "600 K": 4e+20, "900 K": 8e+20}, "seebeck_coefficient_at_that_power_factor_microvolt_per_K": {"300 K": 80, "600 K": 123, "900 K": 126}, "with_a_coefficient_of_at_least_100_microvolt_per_K": {"highest_power_factor_over_relaxation_time_1e10_W_per_m_K2_s": {"300 K": 4.0}, "doping_at_that_power_factor_per_cm3": {"300 K": 1e+20}, "seebeck_coefficient_at_that_power_factor_microvolt_per_K": {"300 K": 100}}, "gap_of_these_bands_eV": 3.0}, "ground_state": {"method": "r²SCAN", "program": "dft", "energy_above_hull_meV_per_atom": 7, "magnetic_order": "none"}, "notes_on_the_results": {"notes": ["The bands are r²SCAN's, corrected by a fit to HSE06's own levels at 53 k-points. Near the edges the fit misses a point that is left out of it by about 2 meV, on average.", "The bands have a gap of 3.00 eV, against a gap of 2.47 eV in r²SCAN with spin–orbit coupling.", "Within 0.3 eV of their top, the valence bands have maxima at Γ (one valley) and at Γ (one valley, 0.12 eV lower).", "The sums count the calculated bands' states within 1.2 eV of the band edges, with BoltzTraP2's limit on the Fermi function's argument (fd._FD_XMAX) set to 60. For the second set, our script finds the mean squared velocity at each energy in bins of 0.005 meV, on up to eight randomly shifted k-meshes.", "BoltzTraP2 interpolated the bands from 440 k-points that symmetry leaves distinct, and misses further points near the edges by about 1 meV. The crystal's lattice planes lie up to 10.0 Å apart, so each k-point near a band edge was put on a line of 12 across the zone, at right angles to those planes. As a check, the sums were repeated with lines of half as many, and with a Fourier series that is smoother from one line to the next, each time with other random shifts. That changes the given tables of Seebeck coefficients and conductivities by 1% or less, with a coefficient's size taken as at least 86 μV/K and at most 500.", "The highest power factor is sought among the dopings of 10¹⁷ to 10²¹ per cm³ that give the coefficient the carriers' own sign, and leave the Fermi level within 0.5 eV of the gap. At 300 K its coefficient is under 100 μV/K in size, so the carriers' own conduction of heat would leave a poor thermoelectric."]}, "run_times": {"this_property": ["r²SCAN+SOC single point with band energies, 3 runs (6 atoms, 72 k-points): from 12 s (bands at 8 k-points) to 19 s (bands at 31 k-points) on 4 vCPUs (AMD EPYC), summing to 44 s.", "r²SCAN+SOC single point with band energies, 2 runs (6 atoms, 72 k-points): 15 s (bands at 88 k-points) and 23 s (bands at 110 k-points) on 16 vCPUs (AMD EPYC).", "Gaussian-process model of a hybrid's correction to the bands, 3 runs: 1 s each on 4 vCPUs (Intel Xeon), summing to 3 s.", "HSE06+SOC single point with band energies, 2 runs (6 atoms, 50 k-points, light settings): 55 s (bands at 19 k-points) and 74 s (bands at 24 k-points) on 16 vCPUs (AMD EPYC).", "r²SCAN+SOC single point with band energies, 2 runs (6 atoms, 72 k-points): 12 s (bands at 125 k-points) and 12 s (bands at 124 k-points) on 16 vCPUs (Intel Xeon).", "BoltzTraP2, band interpolation and Boltzmann transport, 3 runs (6 atoms, 7 bands): from 13 s (440 irreducible k-points) to 14 s (353 irreducible k-points) on 4 vCPUs (AMD EPYC), summing to 40 s.", "BoltzTraP2, band interpolation and search for valleys (6 atoms, 7 bands, 197 irreducible k-points): 3 s on 4 vCPUs (AMD EPYC).", "Together these used 57 vCPU-minutes."]}}